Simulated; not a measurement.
{"molecule": "pyrrole", "what": "The cross section and rate for the ionisation of pyrrole by electrons, with its polarisability, in the gas", "formula": "C4H5N", "smiles": "c1cc[nH]c1", "about": "Each species is calculated as one molecule in vacuum, in its lowest form found. Molecules are chosen to fill series, and some have never been made.", "series": ["The ions of aromatic heterocycles, in the gas"], "method": {"structure": "The lowest form found of the neutral, a singlet, from starts that the learned potential OrbMol-v2 proposed. It was relaxed in ωB97X-D3(BJ), in PySCF.", "cross_section": "The binary-encounter-Bethe (BEB) model of Kim and Rudd (Phys. Rev. A 50, 3954), a formula with no fitted constant, on the binding and kinetic energies of Hartree–Fock orbitals from PySCF 2.15.1. Those are in def2-TZVP. The level with the largest share (100%) of the orbital that ωB97X-D3(BJ)'s ion lacks is moved to ωB97M-V's vertical ionisation energy, as is any that lies above that, and the others keep Hartree–Fock's energies, which are often too deep. The rates depend strongly on those levels, so they're rougher than the peak. It's the total over all the ions that a collision gives, but leaves out excitation followed by autoionisation. Orbitals of like energies are listed together.", "on_G₀W₀'s_levels": "The same sum, on ωB97X-D3(BJ)'s orbitals in that basis, with their binding energies from PySCF's G₀W₀ (density-fitted, by analytic continuation), and with no level moved. Each estimates a band of the photoelectron spectrum, without spin–orbit coupling, though beyond about 20 eV a real band often breaks up into satellites. Levels that DFT puts deeper than 40 eV only keep DFT's energies, and are marked so. A level's make-up is Löwdin's, in the free atoms' orbitals.", "dipole_and_polarisability": "ωB97M-V without its VV10 term, in PySCF, with all electrons in x2c-TZVPPall and diffuse functions. The polarisability is the electronic part alone, from the dipole in small static fields."}, "checks_against_measurements": ["On 13 measured peak cross sections of main-group molecules (etchants, CO2 and halides of Si, Ga, Ge and Sn), BEB on Hartree–Fock's levels is off by a mean of 1.54 Å² (20.6%), and it misses the limits that were set beforehand (20% in values, 50% in their differences, and 85% of those with the right sign). Its mean signed error is -9.8%, and its largest is 3.71 Å². Its differences between related molecules are 38% off, and 10 of the 11 that are clearly not zero have the right sign. On those 13, BEB on G₀W₀'s levels is off by 22.7%, and misses the limits too. On 7 more (alcohols, oxides of nitrogen and C2H2), which are too few to judge, the two are off by 12.5% and 20.6%, or 16.1% and 19.5% with a rough value for SiMe4.", "The rates, and the cross sections away from the peak, aren't checked.", "On 240 measured photoelectron bands up to 20 eV, of 50 small closed-shell molecules with no metal (matched in order), G₀W₀ is off by a mean of 0.24 eV (1.6%) and at most 1.0 eV, which passes the limit of 3% that was set beforehand. On 58 measured first bands of closed shells, many with heavy atoms, G₀W₀ is off by a mean of 0.15 eV (1.3%) and at most 0.5 eV, which passes the limit of 3% that was set beforehand. Radicals' aren't checked.", "On 16 measured polarisabilities (of hydrides, halides, three metallocenes and OsO4), ωB97M-V is off by a mean of 0.31 Å³ (3.6%), which passes the limit of 6% that was set beforehand, as do its trends. Its mean signed error is -2.2%, and its largest is 0.93 Å³. Its differences between related molecules are 11% off, and 23 of the 23 that are clearly not zero have the right sign."], "vertical_ionisation_energy_eV": {"ωB97M-V": 8.29, "PBE0-D3(BJ)": 8.26, "r²SCAN-D4": 8.19, "B2GP-PLYP-D3(BJ)": 8.33, "CCSD(T)": 8.41}, "Hartree–Fock_orbitals_[binding_eV,kinetic_eV,electrons]": [[8.1, 29.8, 2, "moved to the ionisation energy"], [9.4, 34.2, 2], [14.3, 37.1, 2], [14.9, 36.6, 2], [15.4, 32.0, 2], [15.9, 38.2, 4], [20.0, 31.1, 2], [20.8, 39.5, 2], [21.5, 39.6, 2], [26.6, 44.1, 2], [28.3, 44.4, 2], [35.1, 48.6, 2], [305.5, 435.9, 8], [424.5, 601.8, 2]], "BEB_cross_section_Å²": {"10 eV": 0.462, "12 eV": 1.19, "15 eV": 2.14, "20 eV": 4.19, "30 eV": 7.44, "50 eV": 10.2, "70 eV": 10.9, "100 eV": 10.6, "200 eV": 8.42, "500 eV": 4.95, "1000 eV": 3.0}, "its_peak": {"eV": 74, "Å²": 10.9}, "BEB_rate_coefficient_for_Maxwellian_electrons_m³_per_s": {"kT = 2 eV": {"value": 5.6e-16, "with_the_methods'_highest_and_lowest_ionisation_energies": [5.3e-16, 5.9e-16]}, "kT = 3 eV": {"value": 3.4e-15, "with_the_methods'_highest_and_lowest_ionisation_energies": [3.3e-15, 3.5e-15]}, "kT = 5 eV": {"value": 1.7e-14, "with_the_methods'_highest_and_lowest_ionisation_energies": [1.7e-14, 1.8e-14]}, "kT = 10 eV": {"value": 7.9e-14, "with_the_methods'_highest_and_lowest_ionisation_energies": [7.8e-14, 8e-14]}}, "on_G₀W₀'s_levels": {"G₀W₀_levels_[binding_eV,kinetic_eV,electrons,make-up]": [[8.3, 31.9, 2, "99% C 2p"], [9.2, 36.5, 2, "64% C 2p, 34% N 2p"], [13.2, 37.7, 2, "79% C 2p"], [13.7, 37.4, 2, "67% C 2p, 26% H 1s"], [13.9, 32.3, 2, "52% C 2p, 44% N 2p"], [14.8, 39.0, 4, "50% C 2p, 26% H 1s"], [18.2, 32.3, 2, "44% C 2p, 29% H 1s"], [18.7, 40.4, 2, "41% C 2p, 21% C 2s"], [19.5, 39.9, 2, "33% N 2p, 24% H 1s"], [23.0, 44.9, 2, "53% C 2s, 20% N 2p"], [24.4, 45.0, 2, "41% C 2s, 25% C 2p"], [29.9, 49.5, 2, "41% N 2s, 27% C 2s"], [279.4, 435.4, 8, "99% C 1s", "DFT's"], [393.3, 601.3, 2, "99% N 1s", "DFT's"]], "BEB_cross_section_Å²": {"10 eV": 0.471, "12 eV": 1.18, "15 eV": 2.34, "20 eV": 4.78, "30 eV": 8.45, "50 eV": 11.5, "70 eV": 12.1, "100 eV": 11.7, "200 eV": 9.24, "500 eV": 5.41, "1000 eV": 3.27}, "its_peak": {"eV": 72, "Å²": 12.1}, "BEB_rate_coefficient_for_Maxwellian_electrons_m³_per_s": {"kT = 2 eV": 5.8e-16, "kT = 3 eV": 3.6e-15, "kT = 5 eV": 1.9e-14, "kT = 10 eV": 8.9e-14}, "agreement": "Its first level, at 8.32 eV, is within 1% of ωB97M-V's vertical ionisation energy. Its peak is 11% above that on Hartree–Fock's levels, and its rate at kT = 3 eV is 7% above theirs."}, "in_ωB97M-V": {"dipole_moment_D": 1.87, "mean_polarisability_Å³": 8.05}, "atoms_in_ωB97X-D3(BJ)_Å": "C 0.000 0.000 0.000; C 0.744 1.209 -0.120; C -0.147 2.247 -0.022; N -1.396 1.713 0.153; C -1.316 0.345 0.167; H 0.390 -1.006 -0.033; H 1.810 1.303 -0.261; H 0.004 3.315 -0.062; H -2.242 2.243 0.254; H -2.197 -0.264 0.293", "run_times": ["ωB97X-D3(BJ) relaxations of a neutral species, with its vibrations, and its single points in four functionals and with spin–orbit coupling, and its ions at that structure, its Hartree–Fock orbitals and its dipole in small fields, in PySCF (10 atoms): 393 s on 4 vCPUs (AMD EPYC).", "ωB97X-D3(BJ) single points of a neutral and its cation, with the neutral's Hartree–Fock orbitals and G0W0 levels, in PySCF (10 atoms): 20 s on 4 vCPUs (AMD EPYC)."]}